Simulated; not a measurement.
{"formula": "PtS2", "space_group": "P-3m1", "property": "point defect", "of": {"defect": "interstitial Pt"}, "method": {"name": "HSE06 supercell at one k-point, with the atoms held where r²SCAN+rVV10 left them after a search in PBEsol, and corrected for its size", "program": "VASP 6.6.1, with our DFT code for the band gap and the permittivities, and pydefect 0.10.1 for the correction"}, "notes": ["Charges from +4 to −2 were calculated, in a supercell of 54 atoms whose images lie 10.7 Å apart. There, at one mean-value k-point, away from Γ, VASP relaxed 20 defect structures with PBEsol, and then, with r²SCAN+rVV10, the best at each charge that the defect held. A relaxation stops, often at its first step in the second functional, once it is predicted to gain under 4 meV more in the first or 8 meV in the second, and that gain is counted. One that runs out of steps may have up to 50 meV left. The size correction (after Kumagai and Oba) uses a static permittivity of 9.8 to 19.3 by axis.", "VASP then ran HSE06 on three of the defect's structures and on the perfect cell, with the atoms held. Those are the states that were stable in r²SCAN or might become so, with any other spin that lay lowest in PBEsol but that neither of the two could hold, and the hybrid hasn't tested any other charge. The valence-band top is the perfect cell's highest level, moved by r²SCAN's step from its k-point to the true top, and the gap of 1.2 eV is HSE06's by our DFT code. These values leave out spin–orbit coupling, which widens the ground state's gap by 0.05 eV.", "Only the nearest neighbours are listed, so longer bonds may be left out."], "caution": "Some of these results are doubtful; see the notes after them.", "structure": {"cell": {"a": 3.552, "c": 5.128}, "sites": [["Pt", "1a", 0, 0, 0], ["S", "2d", "1/3", "2/3", 0.2391]], "relaxed_in": "r²SCAN+rVV10", "starting_structure": "a calculated one from the Open Quantum Materials Database"}, "values": {"host_band_gap_eV": 1.22, "stable_charges": null, "transition_levels": null}, "ground_state": {"method": "r²SCAN+rVV10", "program": "our DFT code", "energy_above_hull_meV_per_atom": 0, "magnetic_order": "none"}, "notes_on_the_results": {"notes": ["The study in r²SCAN has these doubts. A separate search, for the crystal's doping limits, found this defect lower, with a formation energy at the valence-band top of 2.46 eV at a charge of +2 and 2.27 eV at +1. So which charges are stable isn't settled, nor is any level or energy that this undercuts. The hybrid ran only on its structures, so a level beside a charge of +2 and +1 isn't settled here either.", "The defect seems to be neutral at every Fermi level, with no level found in the gap. No positive state was found to be stable in the gap. No negative state was found to be stable in the gap (though the crossing (0/−1) lies only 0.05 eV inside the conduction band).", "Counting from the valence-band top, the study from r²SCAN+rVV10's energies, in the same gap, has no level in the gap.", "At a charge of 0, it has 3 S at 2.20 to 2.32 Å and 1 Pt at 2.59 Å.", "Where Pt has a partly filled d or f shell, its levels are less sure, since its structures and spins come from semilocal functionals, and a hybrid too can misplace such a shell. Not every starting structure settled in the search for a distortion that traps an electron at a charge of +2, so a lower state at a charge of +1 may have been missed.", "The remaining notes are on the crystal's structure and ground state.", "The crystal's relaxation began in space group C2/m with 3 atoms in the primitive cell, and ended within 0.03 Å of the higher symmetry of space group P-3m1.", "At its size, the gap in r²SCAN+rVV10 is typically 20 to 40% too narrow, by our tests, and can be under half the real one."], "on_the_method": {"known_error": "This sort of defect wasn't checked systematically, but donors' levels deeper than 0.1 eV were 0.3 eV from measured ones on average, and anion vacancies' 0.5 eV."}}, "run_times": {"this_property": ["Our DFT code, r²SCAN single point, 2 runs (3 atoms): 4 s (240 k-points) and 8 s (864 k-points) on 4 vCPUs.", "Our DFT code, r²SCAN single point with band energies, 3 runs (3 atoms, 450 k-points): from 4 s (bands at 47 k-points) to 7 s (bands at 232 k-points) on 4 vCPUs, summing to 15 s.", "Our DFT code, HSE06 single point with band energies (3 atoms, 288 k-points, bands at 3 k-points): 12 s on 16 vCPUs (AMD EPYC).", "Our DFT code, HSE06 single point (3 atoms, 288 k-points): 9 s on 16 vCPUs (Intel Xeon).", "Our DFT code, r²SCAN single point with band energies (3 atoms, 384 k-points, bands at 4 k-points): 4 s on 4 vCPUs (Intel Xeon).", "Our DFT code, r²SCAN DFPT Γ-point phonons, permittivity and Born charges with their ground state (3 atoms, 450 k-points, 1,323-point k-mesh for the density and further k-points of its own for the field's response): 48 s on 4 vCPUs (Intel Xeon).", "pydefect, finite-size charge corrections, 25 runs: 1 to 3 s each on 4 vCPUs, summing to 50 s.", "Its runs, timed or not, include those on the perfect crystal, and the semilocal search for the defect's structures."]}}